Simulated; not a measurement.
{"formula": "MnPt3Zn4", "space_group": "I4/mmm", "property": "magnetocrystalline anisotropy and orbital moments", "method": {"name": "r²SCAN with spin–orbit coupling, in the projected form, by second variation, summed by tetrahedra", "program": "dft", "known_error": "On 20 ferromagnetic metals in our tests, given their measured structures and orders, it had the measured easy direction for 16 and the anisotropy constant within a factor of two for 10, but another order can reverse its sign. r²SCAN has no unique form for spins that can tilt. On 60 random magnets with small cells, in the DFT code but with smearing, older PAW data and coarser k-meshes, the spin–orbit part in its multicollinear form, which we trust less, differed from the projected form's by a median of 21%, and had the other sign for 6. In the projected form, second variation came within 10% of self-consistent runs for 56 of the 58 of those that had both."}, "notes": ["These values belong to the calculated collinear order, which may well not be the real one, and another order would have others.", "With so heavy an element, second variation can be a third off a self-consistent result.", "The anisotropy is for 0 K, and includes the dipolar energy. We haven't tested the orbital moments against measurements.", "An element's sites are numbered as they come in the structure.", "The remaining notes are on the crystal's structure and ground state.", "r²SCAN can give a metal moments that are too large, or that the real one lacks, and can choose the wrong order."], "caution": "The crystal's structure or ground state is in some doubt; see the notes after the results.", "values": {"anisotropy_constant_MJ_per_m3": -2.9, "anisotropy_energy_meV_per_magnetic_atom": -2.1, "easy_plane_at_right_angles_to": "c", "direction_is_clear_of_the_k_point_error": true, "field_that_turns_it_out_of_the_plane_T": 19, "spin_magnetisation_T": 0.39, "orbital_moments_μB": {"spins along c": {"Mn": 0.029, "Pt1": 0.031}, "spins along a": {"Mn": 0.007, "Pt1": 0.01}}}, "structure": {"cell": {"a": 4.449, "c": 11.482}, "sites": [["Mn", "2a", 0, 0, 0], ["Pt", "2b", 0, 0, 0.5], ["Pt", "4e", 0, 0, 0.2424], ["Zn", "8g", 0, 0.5, 0.1266]], "relaxed_in": "r²SCAN", "starting_structure": "a calculated one from the Alexandria database"}, "ground_state": {"method": "r²SCAN", "program": "dft", "energy_above_hull_meV_per_atom": 72, "magnetic_order": "ferromagnetic", "kind_of_order_is_decided_in_this_method": false}, "notes_on_the_results": {"notes": ["Spin–orbit coupling is added to the collinear state by second variation. In r²SCAN the spin moments within atomic spheres are Mn 3.90 μB.", "The spins lie in the plane at right angles to c. Along c they cost 2.06 meV per magnetic atom more, so K = −2.90 MJ/m³, to within about 0.17 from the k-points and how they are summed.", "In meV per magnetic atom, the energy along a less that along c is made of −2.05 from spin–orbit coupling in second variation with smearing, +0.01 from removing the smearing and −0.02 from the dipolar fields between the atoms (without a sample's shape). Half the change in each element's spin–orbit energy is Mn +0.02, Pt −1.84, Zn −0.07. That splits what two elements cause together equally between them, and would add up to the first part if second order were exact.", "Orbital moments are means over a site's atoms, projected on orthogonalised (Löwdin) atomic orbitals, in second variation, and positive where parallel to the atom's spin.", "As a magnet it has no easy axis, and so no magnetic hardness.", "The dipolar part is summed over the spin density of the run without spin–orbit coupling. It leaves out each atom's field on itself, taking an atom to be all the points that lie nearest to it.", "In its projected form, r²SCAN sees the spin density only along the direction that is being tested, so a tilt of the spins away from that direction has no exchange field.", "The finest k-mesh has 11,664 points. The directions' energies are summed on it by tetrahedra, which have no smearing but converge more slowly with the k-mesh. The density, the spin and orbital moments and the elements' shares have a Gaussian smearing of 0.1 eV. The PAW data and the cutoff, of 627 eV, are the defaults of the DFT code.", "The remaining notes are on the crystal's structure and ground state.", "The magnetic order is undecided, since the lowest states are too close to rank with confidence."]}, "run_times": {"this_property": ["r²SCAN single point (8 atoms, 432 k-points, spin-polarised): 16 s on 4 vCPUs (Intel Xeon).", "NumPy and SciPy, dipolar sum over the spin density: 3 s on 4 vCPUs (Intel Xeon).", "r²SCAN single point with force-theorem magnetic anisotropy, continued from the converged state, 2 runs (8 atoms, 432 k-points, spin-polarised): 2.5 min (3,456-point k-mesh for the non-self-consistent bands) and 7.2 min (11,664-point k-mesh for the non-self-consistent bands) on 4 vCPUs (Intel Xeon).", "Together these used 40 vCPU-minutes."]}}